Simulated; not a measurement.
{"formula": "Cu3AsS4", "space_group": "Pmn2_1", "property": "point defect", "of": {"defect": "Cu vacancy", "site": ["Cu", "2a", 0, 0.1595, 0]}, "method": {"name": "r²SCAN supercell at one k-point, searched from several starting structures in PBEsol, corrected for its size, and set against HSE06's band edges", "program": "VASP 6.6.1, with our DFT code for the band edges and the permittivity, and pydefect 0.10.1 for the correction", "known_error": "This sort of defect wasn't checked systematically, but donors' levels deeper than 0.1 eV were 0.4 eV from measured ones on average, and anion vacancies' 0.6 eV; formation energies were 0.5 eV off for Schottky and Frenkel pairs, nearly all in halides, and a like calculation of neutral oxygen vacancies was 0.8 eV off."}, "notes": ["The remaining notes are on the crystal's structure and ground state.", "r²SCAN puts Cu's and Ag's filled d levels too high, so such a compound's gap is typically 0.6 to 1.1 eV too narrow, and can close."], "caution": "Some of these results are doubtful; see the notes after them.", "values": {"host_band_gap_eV": 0.94, "stable_charges": [0, -1], "further_charges_may_be_stable": true, "transition_levels": [{"charges": "0/-1", "above_valence_band_eV": null, "below_conduction_band_eV": null}], "formation_energy_with_fermi_level_at_valence_band_top_eV": {"0": null, "-1": 0.52}, "formation_energy_with_fermi_level_in_mid_gap_eV": 0.05, "growth_for_these_energies": {"favours_the_defect": "most", "chemical_potentials_from_elements_at_0_K_eV": {"Cu": -0.58}, "in_equilibrium_with": ["the phases into which the crystal would decompose, in its place", "elemental S", "solid Cu₉As₄S₁₂ (structure by analogy)"]}}, "structure": {"cell": {"a": 7.373, "b": 6.407, "c": 6.127}, "sites": [["Cu", "2a", 0, 0.1595, 0], ["Cu", "4b", 0.2494, 0.3285, 0.5047], ["As", "2a", 0, 0.83, 0.498], ["S", "2a", 0, 0.1575, 0.3719], ["S", "2a", 0, 0.8268, 0.8646], ["S", "4b", 0.2489, 0.6626, 0.3747]], "relaxed_in": "r²SCAN", "starting_structure": "a measured one from the Crystallography Open Database"}, "ground_state": {"method": "r²SCAN", "program": "our DFT code", "energy_above_hull_meV_per_atom": 24, "magnetic_order": "none"}, "notes_on_the_results": {"notes": ["Charges from +1 to −1 were calculated, in a supercell of 64 atoms whose images lie 11.5 Å apart. There, at one mean-value k-point, away from Γ, VASP relaxed seven defect structures with PBEsol, and then, with r²SCAN, the best at each charge that the defect held. A relaxation stops, often at its first step in the second functional, once it is predicted to gain under 4 meV more in the first or 8 meV in the second, and that gain is counted. One that runs out of steps may have up to 50 meV left. The size correction (after Kumagai and Oba) uses a static permittivity of 13.2 to 14.4 by axis, from our DFT code's perturbation theory with r²SCAN. That functional gives this crystal a direct gap of only 0.16 eV, so the permittivity is a rough one, from a coarse k-mesh that avoids the points of high symmetry. Of two sites it is on the one that is lowest at a charge of −1, by 0.07 eV in PBEsol. Its other charges were started only there, and on another site its levels may differ.", "Aligned by the mean electrostatic potential, HSE06's valence-band top lies 0.61 eV below r²SCAN's, and its conduction-band bottom 0.15 eV above r²SCAN's, whose gap is 0.18 eV with the supercell's settings. Unless it is said below, a deep level stays put while those edges move, so its depth changes by that edge's shift.", "The level (0/−1) isn't settled: at a charge of 0, not every starting structure settled in the search for a distortion that traps its hole. It isn't known whether the defect can turn positive.", "At a charge of −1, its 4 nearest S (at first 2.28 to 2.31 Å away) move about 0.05 Å inwards.", "These energies put the crystal 24 meV per atom above its competing phases of other formulas, which is within the functional's error, so it is taken as level with them, which narrows the chemical potentials' range or fixes them.", "These further numbers aren't settled. With a calculated band mass of 0.59 free-electron masses, a hydrogen-like model would bind the hole at a charge of 0 by roughly 0.043 eV.", "These numbers aren't settled, and are only for information. With the Fermi level at the valence-band top, the formation energy came out at 0.48 eV or less at a charge of 0. A bound isn't a run's energy, but that of the next charge with a weakly bound carrier added.", "With the Fermi level less than 0.42 eV below the conduction-band bottom its energy is below zero, so it would form until it had pushed the Fermi level back.", "Another form of this crystal is 2 meV per atom lower, so this one may be unstable to a distortion that this supercell can't hold."]}, "run_times": {"this_property": ["Our DFT code, r²SCAN single point (16 atoms, 36 k-points): 14 s on 4 vCPUs (AMD EPYC).", "Our DFT code, HSE06 single point with band energies, 2 runs (16 atoms, 54 k-points): 2.5 min (bands at 2 k-points) and 2.8 min (bands at 4 k-points) on 16 vCPUs (AMD EPYC).", "Our DFT code, HSE06 single point (16 atoms, 54 k-points): 87 s on 16 vCPUs (AMD EPYC).", "Our DFT code, r²SCAN single point with band energies (16 atoms, 64 k-points, bands at 4 k-points): 14 s on 4 vCPUs (AMD EPYC).", "Our DFT code, r²SCAN DFPT permittivity and Born charges with their ground state (16 atoms, 36 k-points): 4.2 min on 16 vCPUs (AMD EPYC).", "Our DFT code, r²SCAN DFPT Γ-point phonons with their ground state (16 atoms, 36 k-points): 45 min on 16 vCPUs (AMD EPYC).", "pydefect, finite-size charge corrections, 6 runs: 1 to 3 s each on 4 vCPUs (AMD EPYC), summing to 13 s.", "Its runs, timed or not, include those on the perfect crystal, and any on an element, but not those behind its hull of competing phases."]}}